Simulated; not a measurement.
{"formula": "Sr3In4Bi4", "space_group": "Immm", "property": "orbital make-up of the electronic states", "method": {"name": "r²SCAN+rVV10, with Löwdin's projections of the states", "program": "our DFT code", "known_error": "In our tests on 61 crystals, our DFT code and VASP agreed within 0.05 eV on a centre and 1 point on a share nine times in ten, but another choice of orbitals often changes a share by 10 to 60% of itself, and typically moves a centre by 0.1 eV, or by 0.3 for an early metal's d and 0.7 for a metal's p."}, "notes": ["Our DFT code projects the states on free atoms' orbitals, made orthogonal by Löwdin's method, and our own script averages over energy, so counts and shares are approximate.", "A shell's centre is the mean energy of the middle 80% of its filled states, over all its element's atoms, and its marks are the means around their 10% and 90% points. Its count includes its share of the bonds, so a formally empty shell has one too.", "Energies are from the Fermi level, and states are counted down to −17 eV. A shell may have gaps between its marks, so its centre is a mean and needn't be a level. Weight in a distant band can pull a mark far out, and the centre too.", "Densities of states are of both spins, and are converged to about 5%, except beside narrow peaks and in dips. Those at the Fermi level are averaged over about 0.1 eV, so beside a steep edge they take in its tail.", "The rest of the states lies in shells that aren't named, such as most elements' outer s, or in no orbital, as between the atoms. Most metals' empty p shells aren't projected on, so their neighbours' counts and shares take in part of that weight.", "The empty d shell of Sr is projected on for the shares, and not for the counts.", "The d shell of Sr is wide enough to take in part of the neighbours' states, so its weight at the Fermi level can be too high.", "These states are calculated without spin–orbit coupling, which would split Bi 6p and In 5p."], "values": {"filled_shells": {"In 5s": {"electrons_per_atom": 1.4, "centre_eV": -4.98, "lower_mark_eV": -8.3, "upper_mark_eV": -1.0}, "In 5p": {"electrons_per_atom": 1.9, "centre_eV": null, "lower_mark_eV": null, "upper_mark_eV": -0.7}, "Bi 6s": {"electrons_per_atom": 1.8, "centre_eV": -10.85, "lower_mark_eV": -11.8, "upper_mark_eV": -6.2}, "Bi 6p": {"electrons_per_atom": 3.9, "centre_eV": -2.42, "lower_mark_eV": -5.5, "upper_mark_eV": -0.8}}, "states_at_the_fermi_level_per_eV_per_atom": 0.26, "mean_states_per_eV_per_atom_in_ranges_from_the_fermi_level": {"−1.5 to 0 eV": 0.46, "−0.3 to 0 eV": 0.25, "0 to 0.3 eV": 0.28, "0 to 1.5 eV": 0.42}, "shares_at_the_fermi_level_percent": {"In 5p": 33, "Bi 6p": 25, "In 5s": 18, "Sr 4d": 14, "Bi 6s": 5, "the rest": 5}, "states_at_the_fermi_level_per_eV_per_atom_of_its_element": {"Sr 4d": 0.13, "In 5s": 0.13, "In 5p": 0.24, "Bi 6s": 0.038, "Bi 6p": 0.18}}, "structure": {"cell": {"a": 4.6, "b": 9.783, "c": 16.175}, "sites": [["Sr", "2a", 0, 0, 0], ["Sr", "4j", 0.5, 0, 0.3845], ["In", "8l", 0, 0.2895, 0.3186], ["Bi", "4h", 0, 0.219, 0.5], ["Bi", "4i", 0, 0, 0.2178]], "relaxed_in": "r²SCAN+rVV10", "starting_structure": "a calculated one from the Alexandria database"}, "ground_state": {"method": "r²SCAN+rVV10", "program": "our DFT code", "energy_above_hull_meV_per_atom": 67, "magnetic_order": "none"}, "notes_on_the_results": {"notes": ["Part of In 5p lies far down, among the s bands, which pull its lower mark down to −10.4 eV, and can pull its centre too, which comes out at −3.49 eV, so neither is given as a value.", "Within 1.5 eV of the Fermi level the density of states, per eV and atom and averaged over about 0.1 eV, is highest (0.71) at −0.85 eV. Within 1.5 eV of the Fermi level it is lowest (0.24) at −0.15 eV."]}, "run_times": {"this_property": ["Our DFT code, r²SCAN+rVV10 single point with density of states, 2 runs (11 atoms, 9×9×9 k-mesh, 16×16×16 k-mesh for the density of states): 1.9 to 2.3 min each on 16 vCPUs (AMD EPYC).", "Of these, the runs added for the analysis of the shells (methods run: r²SCAN+rVV10) used 31 vCPU-minutes.", "Of these, the runs added for the analysis of the Fermi level (methods run: r²SCAN+rVV10) used 37 vCPU-minutes.", "A calculation may also rest on runs that weren't added for it."]}}